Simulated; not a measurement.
{"formula": "Cs2Ag3CeF12", "space_group": "C2", "property": "magnetic ground state among collinear orders", "method": {"name": "r²SCAN", "program": "dft", "known_error": "On insulators without a U in our tests, it told rightly whether a magnet has a net moment or is an antiferromagnet in 124 of 135, missed measured ordered moments by 0.4 μB on average, and gave an order to 9 of 22 that really have none. Its competing phases and elements may have used any of our builds. Put on one zero, their energies agreed within 0.13 meV per atom in nine of ten, but about one magnetic run in fifty ended in another state."}, "notes": ["The moments are spins alone, and a site's is that within a sphere whose radius is about 0.4 of its atom's shortest bond.", "A label such as Ag1 counts that element's sites, in the structure's order."], "caution": "Some of these results are doubtful; see the notes after them.", "structure": {"cell": {"a": 13.053, "b": 7.751, "c": 8.478, "beta": 120.57}, "sites": [["Cs", "4c", 0.1128, 0, 0.3083], ["Ag", "2a", 0, 0.5354, 0], ["Ag", "4c", 0.2473, 0.2977, 0.0054], ["Ce", "2b", 0, 0.5749, 0.5], ["F", "4c", 0.0893, 0.5905, 0.3441], ["F", "4c", 0.1139, 0.7869, 0.657], ["F", "4c", 0.1211, 0.7322, 0.0533], ["F", "4c", 0.1243, 0.3364, 0.0921], ["F", "4c", 0.1303, 0.3851, 0.6743], ["F", "4c", 0.1807, 0.0466, 0.9546]], "relaxed_in": "r²SCAN", "starting_structure": "a calculated one from the Alexandria database"}, "values": {"magnetic_order": "antiferromagnetic", "kind_of_order_is_decided_in_this_method": true, "net_moment_μB_per_formula_unit": 0.0, "site_moments_μB": {"Ag1": [0.49, -0.49], "Ag2": [0.48, -0.48], "F4": [0.17, -0.17]}, "list_of_orders_from_another_structure_or_filling": [{"order": "the ground state's order (spins opposed in 2/3 of the Ag–Ag pairs at 3.84 Å, 1/3 at 6.66 Å and 1/3 at 7.58 Å)", "energy_meV_per_magnetic_atom": -65}, {"order": "spins opposed in 2/3 of the Ag–Ag pairs at 3.84 Å, 2/3 at 6.66 Å and 2/3 at 7.58 Å", "energy_meV_per_magnetic_atom": -64}, {"order": "spins opposed in 2/3 of the Ag–Ag pairs at 3.84 Å, 2/3 at 6.66 Å and 1/3 at 7.58 Å", "energy_meV_per_magnetic_atom": -64}, {"order": "parallel spins (0.2 μB on Ag)", "energy_meV_per_magnetic_atom": 0}]}, "ground_state": {"method": "r²SCAN", "program": "dft", "energy_above_hull_meV_per_atom": 62}, "notes_on_the_results": {"notes": ["By their coarse meshes of k-points, the list's energies can be several meV off.", "The runs in the list of orders had another structure, spin state or filling of the orbitals than the ground state, so their energies don't measure the coupling of its spins.", "The crystal's relaxation began in space group R-3m with 18 atoms in the primitive cell, and didn't keep that symmetry.", "Spins are parallel out to 3.70 Å, and opposed in all of the Ag2–Ag2 pairs at 3.88 Å and in all of the Ag1–Ag2 pairs at 3.89 Å. The spins form (010) layers 1.8 to 2.0 Å apart, two up and two down.", "This is the lowest state found from seven collinear starts. The list's distances and energies, per Ag, are from rougher runs with fewer k-points, on the structure to which parallel spins first relaxed. With the two compared states relaxed and with the full k-points, this state lies 78 meV per Ag below parallel spins. The list leaves out further states, from 0.0 up. In the list, the state at 0 is a metal.", "Parallel spins gain 21 meV per Ag when they are relaxed from the opposed order's symmetrised structure, with the net moment held at 3 μB in the primitive cell, instead of the 1.0 that they had reached freely. That shifts atoms by up to 0.12 Å, and the gain includes any tilts or other moves that come with it. The comparison of the orders is with that state.", "Without a U, the gap in r²SCAN of a compound with moments on an open d shell can be several times too narrow."]}}